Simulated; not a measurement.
{"material": "amorphous Si₀.₆Ti₀.₄O₂ on GaN", "family": "amorphous insulators on GaN and silicon carbide", "design": {"channel": "GaN", "host": "Si", "guest": "Ti", "share": 0.4, "nitrogen": 0}, "what": "one cell of amorphous Si₀.₆Ti₀.₄O₂", "formula": "Ti15O74Si22", "method": "Quenched from the melt with the learned potential PET-MAD, which also gave the vibrations, and relaxed with its cell in r²SCAN (our DFT code). The gap with vibrations is from one snapshot, so its difference from the gap at rest is noisy. A gap is at Γ. It passes over one filled level for every 20 anions, and up to as many empty ones that are spread over fewer than ten atoms. The optical permittivity is from r²SCAN in VASP.", "check_against_measurements": {"summary": "Barriers for holes were compared with 18 photoemission values from three groups, mostly of simple oxides on GaN. A change of insulator within one group's values was 0.63 eV off, against 1.03 eV for predicting no change, but among the metal oxides alone it was hardly better than predicting no change. Barriers for electrons failed the same check (1.6 eV off, no better than no change), and oxynitrides, the interface's own dipole and the other properties are unchecked.", "properties": {"barrier for holes": {"bar": "missed, with an error in a change of 0.63 eV, where 0.5 was allowed and predicting no change gives 1.03", "least_change_taken_as_resolved": "0.65 eV"}}, "failed": {"barrier for electrons": "an error in a change of 1.63 eV, against a bar of 0.50 and 1.60 for predicting no change"}}, "known_limit": "Against 12 measured cases on GaN and SiC, ten of this method's conduction edges were within about 0.8 eV, as often high as low. MgO's was about 3 eV too low, and that of an oxide of Al and Ti 1.5 eV too high. So a change in the barrier for electrons between insulators was no better than predicting none.", "caveats": ["By our own rule, a cell is partly crystallised if its cations' strongest Bragg peak is over half a perfect crystal's. Glassy ones have 0.15 to 0.4 of it, and some lie between.", "The hybrid's gaps of these glasses can miss those of real films by about 2 eV either way. Silica's is 9.9 eV against a measured 8.9 (Afanas'ev and Stesmans, 2000), and MgO's barriers on GaN are 2.3 eV for holes and 0.1 for electrons, against a measured 1.2 and 2.8 (Supardan and colleagues, 2019)."], "quench_ps": 13.8, "partly_crystallised": false, "density_g_cm3": 2.355, "optical_permittivity_zz": 2.639, "gap_ev": {"r2scan": 4.375, "hse06": 5.684, "dielectric_dependent_pbe0": 7.827, "dielectric_dependent_pbe0_with_vibrations": 7.475}, "cations": {"Si": {"anions_around": 4.0, "median_bond_angstrom": 1.622}, "Ti": {"anions_around": 4.467, "median_bond_angstrom": 1.82}}, "largest_force_left_ev_angstrom": 0.036, "structure_from_learned_potential": {"lattice_angstrom": [[12.045, 0.0, 0.0], [0.0, 12.045, 0.0], [0.0, 0.0, 12.045]], "sites_fractional": [["O", 0.3516, 0.4193, 0.3732], ["O", 0.8626, 0.6968, 0.1443], ["O", 0.0869, 0.9125, 0.0124], ["Si", 0.0345, 0.1563, 0.7005], ["O", 0.6206, 0.4292, 0.8769], ["Ti", 0.2395, 0.8015, 0.7875], ["Si", 0.5556, 0.3181, 0.9145], ["O", 0.5683, 0.7013, 0.3698], ["O", 0.6567, 0.0813, 0.6092], ["O", 0.9984, 0.5464, 0.0613], ["O", 0.7604, 0.4448, 0.4657], ["O", 0.8587, 0.7885, 0.7142], ["O", 0.2256, 0.3258, 0.0469], ["O", 0.184, 0.5498, 0.4177], ["O", 0.9092, 0.146, 0.654], ["Ti", 0.9976, 0.4284, 0.7582], ["Si", 0.5287, 0.0809, 0.5682], ["Ti", 0.7794, 0.8181, 0.172], ["O", 0.961, 0.7264, 0.9522], ["Ti", 0.1148, 0.3066, 0.1519], ["O", 0.3838, 0.6485, 0.9887], ["Si", 0.3567, 0.9134, 0.5667], ["Si", 0.9759, 0.6775, 0.0776], ["Si", 0.3362, 0.0101, 0.946], ["O", 0.4075, 0.9818, 0.0577], ["O", 0.3667, 0.2046, 0.3997], ["O", 0.1313, 0.1374, 0.6042], ["O", 0.4648, 0.1918, 0.6127], ["Si", 0.2903, 0.6136, 0.8986], ["O", 0.2277, 0.0862, 0.9775], ["O", 0.6727, 0.8734, 0.4793], ["O", 0.1222, 0.1684, 0.2108], ["Si", 0.6936, 0.3404, 0.4155], ["O", 0.0769, 0.9467, 0.2271], ["O", 0.4211, 0.8203, 0.4961], ["O", 0.7597, 0.234, 0.4652], ["Ti", 0.0961, 0.5586, 0.5371], ["O", 0.4676, 0.6306, 0.1911], ["Si", 0.138, 0.0289, 0.5212], ["O", 0.0802, 0.7917, 0.7726], ["O", 0.9251, 0.0932, 0.2544], ["Si", 0.533, 0.735, 0.2441], ["O", 0.6143, 0.723, 0.639], ["O", 0.0045, 0.5812, 0.7908], ["O", 0.972, 0.3447, 0.1072], ["Ti", 0.6323, 0.244, 0.1755], ["Si", 0.3713, 0.9296, 0.1779], ["Si", 0.1255, 0.8647, 0.1332], ["Si", 0.6876, 0.5268, 0.9421], ["O", 0.4146, 0.3187, 0.9121], ["O", 0.9745, 0.1189, 0.0218], ["O", 0.0881, 0.0694, 0.4047], ["Ti", 0.9812, 0.811, 0.6157], ["O", 0.1692, 0.3412, 0.4776], ["Si", 0.9251, 0.4393, 0.0215], ["Ti", 0.7921, 0.1235, 0.5586], ["O", 0.5932, 0.5752, 0.0264], ["O", 0.3452, 0.383, 0.595], ["O", 0.169, 0.6749, 0.9188], ["O", 0.2829, 0.2469, 0.7418], ["O", 0.0646, 0.2855, 0.7286], ["O", 0.4558, 0.8441, 0.235], ["O", 0.2908, 0.8947, 0.8911], ["O", 0.7253, 0.6186, 0.8511], ["Ti", 0.5658, 0.7728, 0.5038], ["Si", 0.4405, 0.1138, 0.3358], ["O", 0.4574, 0.9814, 0.6258], ["O", 0.7388, 0.1539, 0.1267], ["O", 0.2805, 0.8578, 0.6609], ["O", 0.4063, 0.0738, 0.8521], ["O", 0.8367, 0.014, 0.4704], ["Ti", 0.8641, 0.0762, 0.1185], ["O", 0.8879, 0.8058, 0.497], ["Si", 0.2176, 0.4238, 0.3796], ["Ti", 0.7446, 0.6894, 0.7145], ["O", 0.5238, 0.1679, 0.2441], ["O", 0.6909, 0.3367, 0.2809], ["O", 0.7935, 0.4751, 0.013], ["O", 0.0598, 0.9371, 0.581], ["O", 0.9579, 0.3943, 0.8986], ["O", 0.0546, 0.071, 0.8023], ["O", 0.2574, 0.8629, 0.1531], ["Ti", 0.0845, 0.0489, 0.9489], ["O", 0.2664, 0.9906, 0.5017], ["O", 0.8212, 0.9353, 0.0866], ["Si", 0.8005, 0.8889, 0.4391], ["O", 0.4064, 0.4553, 0.0747], ["Ti", 0.419, 0.3274, 0.4742], ["O", 0.5671, 0.231, 0.8158], ["O", 0.9619, 0.5134, 0.4915], ["O", 0.3606, 0.0283, 0.2693], ["O", 0.6399, 0.7676, 0.1694], ["O", 0.5669, 0.3452, 0.4598], ["Si", 0.056, 0.07, 0.2763], ["Si", 0.8474, 0.4875, 0.5565], ["Ti", 0.4201, 0.1974, 0.7675], ["Si", 0.0457, 0.6896, 0.856], ["O", 0.5871, 0.2957, 0.0423], ["Si", 0.3256, 0.3908, 0.9871], ["O", 0.882, 0.4099, 0.6632], ["O", 0.7949, 0.5957, 0.6132], ["O", 0.519, 0.0617, 0.4342], ["O", 0.2722, 0.4812, 0.901], ["O", 0.0737, 0.6991, 0.5749], ["O", 0.3213, 0.6719, 0.7817], ["Si", 0.4659, 0.5768, 0.0698], ["O", 0.8056, 0.8691, 0.3075], ["O", 0.134, 0.4671, 0.6612], ["Ti", 0.2081, 0.3293, 0.6291], ["O", 0.076, 0.7402, 0.1425], ["O", 0.1571, 0.3957, 0.2623]]}, "structure_after_r2scan": {"lattice_angstrom": [[11.75, -0.212, -0.362], [-0.212, 12.661, 0.064], [-0.362, 0.064, 11.958]], "sites_fractional": [["O", 0.3525, 0.4161, 0.3853], ["O", 0.8367, 0.7115, 0.1161], ["O", 0.0657, 0.9138, 0.9949], ["Si", 0.0383, 0.1649, 0.699], ["O", 0.5933, 0.4308, 0.8753], ["Ti", 0.2437, 0.8012, 0.7903], ["Si", 0.5239, 0.3253, 0.9146], ["O", 0.5546, 0.7092, 0.3789], ["O", 0.6713, 0.0727, 0.6095], ["O", 0.9801, 0.5559, 0.0843], ["O", 0.7984, 0.4151, 0.4603], ["O", 0.8731, 0.7454, 0.7019], ["O", 0.2131, 0.3341, 0.0602], ["O", 0.185, 0.533, 0.4453], ["O", 0.9071, 0.167, 0.6488], ["Ti", 0.0248, 0.4264, 0.7662], ["Si", 0.5439, 0.0931, 0.5586], ["Ti", 0.7706, 0.829, 0.1639], ["O", 0.9497, 0.7023, 0.9344], ["Ti", 0.1067, 0.3077, 0.1644], ["O", 0.391, 0.6437, 0.9833], ["Si", 0.3617, 0.9332, 0.5801], ["Si", 0.9566, 0.681, 0.0696], ["Si", 0.3389, 0.9991, 0.9513], ["O", 0.4147, 0.9747, 0.0669], ["O", 0.3857, 0.2101, 0.3834], ["O", 0.1183, 0.1311, 0.5994], ["O", 0.4964, 0.2055, 0.593], ["Si", 0.2807, 0.6132, 0.9023], ["O", 0.2311, 0.0714, 0.98], ["O", 0.6841, 0.8744, 0.4695], ["O", 0.1151, 0.1731, 0.2214], ["Si", 0.7064, 0.3319, 0.4033], ["O", 0.0596, 0.9606, 0.206], ["O", 0.4353, 0.8547, 0.5123], ["O", 0.7453, 0.2157, 0.4476], ["Ti", 0.1104, 0.5696, 0.565], ["O", 0.4702, 0.6355, 0.1917], ["Si", 0.1293, 0.0249, 0.5256], ["O", 0.0817, 0.7892, 0.7756], ["O", 0.9112, 0.0953, 0.247], ["Si", 0.5213, 0.7422, 0.2499], ["O", 0.6214, 0.7264, 0.6365], ["O", 0.0316, 0.5815, 0.7673], ["O", 0.9662, 0.3514, 0.1094], ["Ti", 0.6362, 0.2415, 0.1633], ["Si", 0.3638, 0.9296, 0.1826], ["Si", 0.1055, 0.875, 0.1215], ["Si", 0.6767, 0.5192, 0.9398], ["O", 0.3859, 0.3346, 0.9189], ["O", 0.9743, 0.1179, 0.0198], ["O", 0.0789, 0.0508, 0.4011], ["Ti", 0.9966, 0.7984, 0.6127], ["O", 0.1793, 0.3264, 0.4886], ["Si", 0.9245, 0.4479, 0.0265], ["Ti", 0.8003, 0.1186, 0.5451], ["O", 0.5975, 0.5674, 0.0338], ["O", 0.3695, 0.376, 0.6034], ["O", 0.1661, 0.6755, 0.9308], ["O", 0.2997, 0.2136, 0.7204], ["O", 0.0839, 0.2838, 0.7372], ["O", 0.4342, 0.8378, 0.2456], ["O", 0.2894, 0.8836, 0.9054], ["O", 0.7156, 0.6067, 0.8486], ["Ti", 0.5701, 0.7862, 0.5059], ["Si", 0.4481, 0.1153, 0.3264], ["O", 0.4559, 0.0209, 0.6369], ["O", 0.7369, 0.1647, 0.0956], ["O", 0.3012, 0.8715, 0.6785], ["O", 0.4091, 0.0556, 0.8558], ["O", 0.8526, 0.0088, 0.4721], ["Ti", 0.8537, 0.0785, 0.1042], ["O", 0.897, 0.8039, 0.4911], ["Si", 0.2166, 0.4181, 0.397], ["Ti", 0.7448, 0.6646, 0.7087], ["O", 0.536, 0.158, 0.2354], ["O", 0.7033, 0.3326, 0.2677], ["O", 0.7878, 0.4634, 0.0029], ["O", 0.0634, 0.9302, 0.59], ["O", 0.9789, 0.422, 0.9075], ["O", 0.0487, 0.0779, 0.7988], ["O", 0.2405, 0.8759, 0.1487], ["Ti", 0.0793, 0.0495, 0.9458], ["O", 0.263, 0.9979, 0.5129], ["O", 0.7988, 0.9442, 0.077], ["Si", 0.8144, 0.8898, 0.4326], ["O", 0.399, 0.4644, 0.0865], ["Ti", 0.4361, 0.3234, 0.4735], ["O", 0.5389, 0.2347, 0.8244], ["O", 0.9646, 0.5423, 0.522], ["O", 0.3603, 0.0276, 0.2687], ["O", 0.6258, 0.7876, 0.1795], ["O", 0.5813, 0.357, 0.4437], ["Si", 0.0456, 0.0709, 0.2713], ["Si", 0.8532, 0.4797, 0.566], ["Ti", 0.4302, 0.1559, 0.7447], ["Si", 0.0463, 0.6826, 0.8489], ["O", 0.5681, 0.3024, 0.0431], ["Si", 0.3103, 0.4017, 0.9987], ["O", 0.9011, 0.4076, 0.6723], ["O", 0.7631, 0.5578, 0.6136], ["O", 0.5249, 0.0601, 0.4294], ["O", 0.2495, 0.4881, 0.9121], ["O", 0.1089, 0.7119, 0.5757], ["O", 0.3032, 0.6681, 0.7816], ["Si", 0.4692, 0.5766, 0.0741], ["O", 0.8215, 0.874, 0.2998], ["O", 0.1572, 0.4599, 0.6693], ["Ti", 0.232, 0.33, 0.6357], ["O", 0.0536, 0.7558, 0.1355], ["O", 0.1463, 0.3941, 0.2784]]}, "run_times": ["r²SCAN and HSE06 on the channel's crystal in our DFT code (4 atoms): 11 s on 16 vCPUs (Intel Xeon).", "melt, quench and vibrations of the glass with PET-MAD, 6 runs (111 atoms): 844 to 1,694 s each on 4 vCPUs (AMD EPYC, Intel Xeon).", "r²SCAN relaxation of the glass in our DFT code, 6 runs (111 atoms): 128 to 650 s each on 16 vCPUs (AMD EPYC).", "levels of the glass in our DFT code, once with HSE06 and twice with dielectric-dependent PBE0, 6 runs (111 atoms): 292 to 588 s each on 16 vCPUs (AMD EPYC, Intel Xeon).", "melt and quench of the insulator on the channel with PET-MAD, 10 runs (297 atoms): 1,269 to 1,766 s each on 16 vCPUs (AMD EPYC).", "r²SCAN relaxation of the stack in our DFT code, 10 runs (387 atoms): 393 to 1,180 s each on 16 vCPUs (AMD EPYC, Intel Xeon)."]}